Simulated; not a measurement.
{"formula": "Sr4As", "space_group": "Pm-3m", "property": "magnetic ground state among collinear orders", "method": {"name": "r²SCAN+rVV10", "program": "dft", "known_error": "On metals with no moment on V to Ni or in an f shell in our tests, it told rightly whether a magnet has a net moment or is an antiferromagnet in 4 of 7, gave moments to 7 of 18 that have no magnetic order, and made weak magnets' moments several times too large. Its competing phases and elements may have used any of our builds. Put on one zero, their energies agreed within 0.13 meV per atom in nine of ten, but about one magnetic run in fifty ended in another state."}, "notes": ["The moments are spins alone, and a site's is that within a sphere whose radius is about 0.4 of its atom's shortest bond.", "A label such as Sr1 counts that element's sites, in the structure's order."], "caution": "Some of these results are doubtful; see the notes after them.", "values": {"magnetic_order": "ferromagnetic", "kind_of_order_is_decided_in_this_method": false, "net_moment_μB_per_formula_unit": 1.15, "magnetisation_T": 0.057, "site_moments_μB": {"Sr1": 0.15, "Sr2": 0.03, "As": 0.05}, "spin_polarisation_at_fermi_level_percent": -67, "list_of_orders": [{"order": "parallel spins", "energy_meV_per_magnetic_atom": 0}, {"order": "spins opposed in 1/6 of the Sr1–Sr1 pairs at 6.17 Å", "energy_meV_per_magnetic_atom": 5.8}, {"order": "no moments", "energy_meV_per_magnetic_atom": 61}]}, "structure": {"cell": {"a": 6.17}, "sites": [["Sr", "1a", 0, 0, 0], ["Sr", "3c", 0, 0.5, 0.5], ["As", "1b", 0.5, 0.5, 0.5]], "relaxed_in": "r²SCAN+rVV10", "starting_structure": "a calculated one from the Alexandria database"}, "ground_state": {"method": "r²SCAN+rVV10", "program": "dft", "energy_above_hull_meV_per_atom": 115}, "notes_on_the_results": {"notes": ["By their coarse meshes of k-points, the list's energies can be several meV off.", "The polarisation is averaged over about 0.1 eV, and is negative since it favours the minority spin.", "The magnetic order is undecided, since the lowest states are too close to rank with confidence. One of them has opposed spins and no net moment, and the values are for another. DFT often gives a metal weak moments that the real one lacks, so this one's may not be real.", "This is the lowest state found from six collinear starts. The list's distances and energies, per magnetic atom, are from rougher runs with fewer k-points, on the structure relaxed from parallel spins. With the two compared states relaxed and with the full k-points, the best other state lies 1.9 meV per magnetic atom higher. Most of the moment lies outside the spheres of the atoms that count as magnetic, so these energies aren't couplings between those atoms' spins. The best other state turns over less often than the simplest orders do, as with two layers up and two down, or unevenly, as with one spin in four. None of those simplest orders was found below the state without moments. Against parallel spins, that lies at +60 meV per magnetic atom with the full k-points. The atoms that count as magnetic here are 1/4 of the Sr."]}}